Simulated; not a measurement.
{"reaction": "TaBr5 + H2S → TaBr4(SH) + HBr", "what": "Exchange of Br in tantalum pentabromide with H2S, in the gas", "ligands": {"SH": "sulfanyl"}, "about": "Each species is calculated as one uncharged molecule in vacuum, in its lowest form found, whatever its form in a real solid, liquid or vapour. Molecules are chosen to fill series, and some have never been made.", "series": ["Exchange of X in TaX5 with H2S, in the gas", "Exchange of Br in TaBr5 with a co-reactant, in the gas"], "method": {"program": "The DFT code, in Gaussian basis sets, with all electrons and scalar relativity (X2C).", "structures": "Shapes, conformers and spins were searched with the learned potential OrbMol-v2. The lowest few of each spin were then relaxed in PBE0-D3(BJ), which also gave the harmonic vibrations. That used x2c-TZVPPall on C and H, and the energies' basis on other atoms.", "energies": "Single points on those structures, each with a search for lower electronic states, in x2c-TZVPPall (quadruple zeta from K on) with added diffuse functions, and with no counterpoise correction. Open shells are unrestricted, and so is a singlet where that lowers it. Each species has the spin that is lowest in ωB97M-V, which is the main method. ωB97M(2) is a double hybrid.", "CCSD(T)": "On restricted Hartree–Fock orbitals, in x2c-TZVPPall, plus MP2's change on going to x2c-QZVPPall with added diffuse functions. Hf to Hg instead have cc-pwCVTZ-PP and cc-pwCVQZ-PP, with core potentials. The valence is correlated, with any shells just under it, and the rest is frozen. It isn't extrapolated to a complete basis.", "thermal_terms": "An ideal gas at 1 bar, of rigid rotors with PBE0-D3(BJ)'s unscaled harmonic vibrations. The entropy of modes under about 100 cm⁻¹ is damped by Grimme's formula. Only one conformer counts, so entropies and free energies of floppy molecules are rough. All the methods share these terms, and the spin–orbit shift.", "charges_and_bond_orders": "Intrinsic charges and spin populations come from the DFT code's own form of intrinsic atomic orbitals, and bond orders are Wiberg–Mayer indices in similar orbitals.", "spin_orbit_coupling": "Its shift is that of self-consistent two-component PBE0, in a triple-zeta basis with spin–orbit core potentials on heavy atoms. A light degenerate radical has its first-order lowering instead, and a free F, Cl or Br atom has its hydride's shift plus that lowering (an atom's from the DFT code's built-in PBE atom)."}, "check_against_measurements": "This reaction counts as unchecked, as the check had too few cases like it. On 30 measured exchange enthalpies (nearly all the mean, per ligand, of replacing all of a centre's halides, methyls or hydrides with HF or water), ωB97M-V is off by a mean of 5 kJ/mol (11%), and passes the marks that were set beforehand.", "check_of_the_search": "Of 139 random reactions that were searched again, with 2.5 times the effort and other random starts, 0 of 263 species and 2 of 32 saddles came out over 4 kJ/mol lower. The largest fall in a barrier was 41 kJ/mol (13%). The reaction enthalpies moved by a mean of 0.1 kJ/mol (0.04%). That leaves out 1 whose repeat hadn't ended.", "products_less_reactants": {"enthalpy_at_298_K_kJ_per_mol": {"ωB97M-V": 22.7, "PBE0-D3(BJ)": 21.5, "r²SCAN-D4": 23.1, "ωB97M(2)": 24.5, "CCSD(T)": 22.0}, "agreement": "The 5 values agree on its sign. They span 3 kJ/mol, or 13% of ωB97M-V's.", "its_parts_kJ_per_mol": {"ωB97M-V electronic energy": 22.8, "spin–orbit shift": 0.8, "PBE0-D3(BJ) zero-point energy": 0.1, "heating to 298 K": -0.9}, "PBE0-D3(BJ)_entropy_at_298_K_J_per_mol_K": 3, "ωB97M-V_Gibbs_energy_at_1_bar_kJ_per_mol": {"298 K": 22, "500 K": 21, "700 K": 19}, "D3(BJ)_dispersion's_part_of_PBE0's_value_kJ_per_mol": -1.4}, "barrier": {"path": "One step, in the reactant's spin, in which one molecule of the co-reactant binds to the centre, and passes a hydrogen to the leaving ligand's donor atom. No other mechanism was searched, and one may be faster. Any complex of the two reactants isn't calculated here. Where a Lewis acid meets a base such as NH3 or H2O, the barrier from their complex can be higher by 100 kJ/mol or more.", "search": "It's the lowest found in 16 tries with the learned potential OrbMol-v2, refined in PBE0-D3(BJ). It was followed downhill to both sides in PBE0-D3(BJ) too.", "check_against_measurements": "This kind of step is unchecked, as the check had no such case. A check on 9 measured activation energies (of β-hydride elimination from alkyls of B, Al and Ga, and of the decay of SiH4, Si2H6 and GeH4) missed its marks, as only 5 gave a saddle in PBE0. With ωB97M-V added for such saddles, 9 of the same cases give one, and ωB97M-V is off by a mean of 10 kJ/mol (6.3%), and most on Si2H6, whose saddle lies under its products. Its changes between like molecules are 83% off, and too few are clear for a verdict.", "from_the_separate_reactants_to_the_saddle_without_tunnelling": {"enthalpy_at_298_K_kJ_per_mol": {"ωB97M-V": 27.9, "PBE0-D3(BJ)": 13.0, "r²SCAN-D4": 16.5, "ωB97M(2)": 26.1, "CCSD(T)": 25.1}, "agreement": "The 5 values agree on its sign. They span 15 kJ/mol, or 53% of ωB97M-V's.", "its_parts_kJ_per_mol": {"ωB97M-V electronic energy": 30.6, "spin–orbit shift": 1.1, "PBE0-D3(BJ) zero-point energy": 0.7, "heating to 298 K": -4.5}, "PBE0-D3(BJ)_entropy_at_298_K_J_per_mol_K": -152, "ωB97M-V_Gibbs_energy_at_1_bar_kJ_per_mol": {"298 K": 73, "500 K": 105, "700 K": 135}, "D3(BJ)_dispersion's_part_of_PBE0's_value_kJ_per_mol": -18.7}, "saddle_in_PBE0-D3(BJ)": {"imaginary_wavenumber_cm⁻¹": 104, "breaking": [{"bond": "S–H", "length_Å": 1.905, "order": 0.25}, {"bond": "Ta–Br", "length_Å": 3.005, "order": 0.27}], "forming": [{"bond": "Br–H", "length_Å": 1.532, "order": 0.69}, {"bond": "Ta–S", "length_Å": 2.498, "order": 0.76}], "moving_hydrogen's_intrinsic_charge_e": 0.15, "centre's_intrinsic_charge_e": 1.07, "atoms_Å": "Ta 0.000 0.000 0.000; Br -1.596 -0.332 -1.838; Br 1.630 -1.568 -0.787; Br 0.884 2.096 -0.874; Br -2.113 1.853 1.063; Br 0.957 0.291 2.244; S -1.548 -1.402 1.370; H -2.209 0.381 1.474; H -2.446 -1.744 0.430"}}, "rates": {"method": "Transition-state theory for this one path, with no tunnelling or recrossing, for a free precursor molecule in 100 Pa of the co-reactant. It's capped where the step or its reverse would outrun the collisions of hard spheres 5 Å across. Where the two bind by over about 90 kJ/mol, most of the precursor can be held as their complex, and reacts more slowly than this. It's the forward rate alone, in the high-pressure limit, so a small molecule at a reactor's pressure can be far slower, and a surface far faster. The rates aren't checked against measurements, and an error of 10 kJ/mol changes one 8-fold at 300 °C. The methods share their entropies, whose error can be tenfold too, and isn't in the spread.", "200 °C": {"log10_of_the_rate_per_s": {"ωB97M-V": -1.1, "PBE0-D3(BJ)": 0.6, "r²SCAN-D4": 0.2, "ωB97M(2)": -0.9, "CCSD(T)": -0.8}, "spread_across_methods_in_powers_of_ten": 1.6, "in_ωB97M-V": {"set_by": "the saddle", "ΔH_kJ_per_mol": 29, "log10_of_the_prefactor_of_exp(−ΔH/RT)_per_s": 2.1}}, "300 °C": {"log10_of_the_rate_per_s": {"ωB97M-V": -0.5, "PBE0-D3(BJ)": 0.9, "r²SCAN-D4": 0.6, "ωB97M(2)": -0.3, "CCSD(T)": -0.2}, "spread_across_methods_in_powers_of_ten": 1.4, "in_ωB97M-V": {"set_by": "the saddle", "ΔH_kJ_per_mol": 30, "log10_of_the_prefactor_of_exp(−ΔH/RT)_per_s": 2.2}}, "400 °C": {"log10_of_the_rate_per_s": {"ωB97M-V": 0.0, "PBE0-D3(BJ)": 1.1, "r²SCAN-D4": 0.8, "ωB97M(2)": 0.1, "CCSD(T)": 0.2}, "spread_across_methods_in_powers_of_ten": 1.2, "in_ωB97M-V": {"set_by": "the saddle", "ΔH_kJ_per_mol": 31, "log10_of_the_prefactor_of_exp(−ΔH/RT)_per_s": 2.3}}}, "species": [{"species": "TaBr5", "name": "tantalum pentabromide", "formula": "Br5Ta", "spin": "singlet", "starts_relaxed": {"by the learned potential": 16, "by DFT, until clearly higher": 3}, "in_PBE0-D3(BJ)": {"bonds_to_the_centre": [{"ligand": "Br", "count": 3, "distances_Å": {"Ta–Br": 2.418}, "bond_order": 1.1, "relaxed_force_constant_N_per_m": 194, "ligand's_intrinsic_charge_e": -0.19}, {"ligand": "Br", "count": 2, "distances_Å": {"Ta–Br": 2.469}, "bond_order": 0.98, "relaxed_force_constant_N_per_m": 180, "ligand's_intrinsic_charge_e": -0.26}], "angles_degrees": {"Br–Ta–Br": [90, 120, 180]}, "centre's_charge_e": {"intrinsic": 1.09, "Bader": 2.34}, "dipole_moment_D": 0.0, "highest_filled_level_eV": -8.23, "orbital_gap_eV": 4.51, "zero_point_energy_kJ_per_mol": 11.2, "entropy_at_298_K_J_per_mol_K": 447, "strongest_harmonic_infrared_bands_[cm⁻¹,km/mol]": [[115, 3], [255, 112], [279, 110]], "atoms_Å": "Ta 0.000 0.000 0.000; Br -1.631 -1.268 -1.257; Br 1.809 -1.393 -0.939; Br 1.008 1.970 -0.974; Br -1.809 1.392 0.942; Br 0.621 -0.698 2.230"}}, {"species": "H2S", "name": "hydrogen sulfide", "formula": "H2S", "smiles": "S", "spin": "singlet"}, {"species": "TaBr4(SH)", "name": "tetrabromo(sulfanyl)tantalum", "formula": "HBr4STa", "spin": "singlet", "starts_relaxed": {"by the learned potential": 24, "by DFT, until clearly higher": 3}, "in_PBE0-D3(BJ)": {"bonds_to_the_centre": [{"ligand": "Br", "count": 2, "distances_Å": {"Ta–Br": 2.46}, "bond_order": 1.0, "relaxed_force_constant_N_per_m": 185, "ligand's_intrinsic_charge_e": -0.23}, {"ligand": "Br", "count": 2, "distances_Å": {"Ta–Br": 2.417}, "bond_order": 1.08, "relaxed_force_constant_N_per_m": 209, "ligand's_intrinsic_charge_e": -0.21}, {"ligand": "SH", "count": 1, "distances_Å": {"Ta–S": 2.365}, "bond_order": 1.12, "relaxed_force_constant_N_per_m": 218, "ligand's_intrinsic_charge_e": -0.17}], "angles_degrees": {"Br–Ta–Br": [93, 118, 169], "Br–Ta–S": [81, 88, 121]}, "centre's_charge_e": {"intrinsic": 1.08, "Bader": 2.31}, "dipole_moment_D": 0.58, "highest_filled_level_eV": -8.14, "orbital_gap_eV": 4.42, "zero_point_energy_kJ_per_mol": 35.2, "entropy_at_298_K_J_per_mol_K": 457, "strongest_harmonic_infrared_bands_[cm⁻¹,km/mol]": [[256, 112], [282, 52], [382, 40], [402, 11], [723, 8]], "atoms_Å": "Ta 0.000 0.000 0.000; Br 1.178 0.619 -2.070; Br 1.999 -0.898 1.018; Br -1.282 -0.141 2.098; Br -1.481 -1.525 -1.150; S -0.416 2.328 -0.001; H -1.137 2.437 1.127"}}, {"species": "HBr", "name": "hydrogen bromide", "formula": "HBr", "smiles": "Br", "spin": "singlet"}], "run_times": ["search over shapes, conformers and spins, with the learned potential OrbMol-v2, 4 runs (2 to 7 atoms): 10 to 29 s each on 4 vCPUs (AMD EPYC).", "PBE0-D3(BJ) relaxations and vibrations, in the DFT code, 2 runs (6 to 7 atoms): 958 to 1,418 s each on 8 vCPUs (AMD EPYC).", "single points in four functionals, with PBE0's charges and bond orders, in the DFT code, 3 runs (6 to 9 atoms): 97 to 227 s each on 8 vCPUs (AMD EPYC).", "PBE0-D3(BJ) relaxations and vibrations, in the DFT code, 2 runs (2 to 3 atoms): 6 to 8 s each on 4 vCPUs (AMD EPYC).", "single points in four functionals, with PBE0's charges and bond orders, in the DFT code, 2 runs (2 to 3 atoms): 10 s each on 4 vCPUs (AMD EPYC).", "PBE0 single points without and with spin–orbit coupling, in the DFT code, 3 runs (6 to 9 atoms): 10 to 37 s each on 8 vCPUs (AMD EPYC).", "CCSD(T) in a triple-zeta basis, and MP2 in a quadruple-zeta one, in the DFT code, 2 runs (6 to 7 atoms): 249 to 319 s each on 16 vCPUs (AMD EPYC).", "PBE0 single points without and with spin–orbit coupling, in the DFT code, 2 runs (2 to 3 atoms): 3 s each on 4 vCPUs (AMD EPYC).", "CCSD(T) in a triple-zeta basis, and MP2 in a quadruple-zeta one, in the DFT code, 2 runs (2 to 3 atoms): 3 to 7 s each on 4 vCPUs (AMD EPYC).", "search for the saddle point, with the learned potential OrbMol-v2 (9 atoms): 112 s on 4 vCPUs (AMD EPYC).", "PBE0-D3(BJ) saddle search and vibrations, in the DFT code (9 atoms): 1,683 s on 8 vCPUs (AMD EPYC).", "CCSD(T) in a triple-zeta basis, and MP2 in a quadruple-zeta one, in the DFT code (9 atoms): 27 s on one H200."]}